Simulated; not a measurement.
{"formula": "Ca2AuSb", "space_group": "P4/mmm", "property": "relaxed structure and formation energy", "method": {"name": "r²SCAN+rVV10", "program": "our DFT code"}, "notes": ["The values with spin–orbit coupling rest on a further run, with no atom moved. All the others leave it out. In our tests on six compounds, our DFT code and VASP differed by 0.01 eV per atom on average in the coupling's effect on the formation energy.", "The hull is built from a list of measured and predicted phases of these elements, in the same method. Most of those were relaxed by a learned potential and then loosely by DFT, which in a few left the potential's cell as it was.", "In our tests the cohesive energies of 22 transition metals missed by 0.4 eV per atom on average, and a compound carries its elements' errors in proportion.", "The states at the Fermi level are averaged over about 0.1 eV.", "The formation energy is relative to fcc Ca, fcc Au and rhombohedral Sb."], "structure": {"cell": {"a": 5.235, "c": 3.747}, "sites": [["Ca", "2e", 0, 0.5, 0.5], ["Au", "1a", 0, 0, 0], ["Sb", "1c", 0.5, 0.5, 0]], "relaxed_in": "r²SCAN+rVV10", "before_relaxation": {"source": "a calculated one from the Alexandria database", "space_group": "P4mm", "cell": {"a": 5.27, "c": 3.836}, "sites": [["Ca", "2c", 0.5, 0, 0], ["Au", "1a", 0, 0, 0.4565], ["Sb", "1b", 0.5, 0.5, 0.5068]]}}, "values": {"formation_energy_eV_per_atom": -0.937, "energy_above_hull_meV_per_atom": 117, "cohesive_energy_eV_per_atom": 3.7, "band_gap_eV": 0.0, "states_at_fermi_level_per_eV_per_atom": 0.27, "unenhanced_sommerfeld_coefficient_mJ_per_K2_per_mol_of_atoms": 0.65, "density_g_per_cm3": 6.45, "volume_Å3_per_atom": 25.67, "magnetic_order": "none", "formation_energy_with_spin_orbit_eV_per_atom": -0.927, "band_gap_with_spin_orbit_eV": 0.0, "states_at_fermi_level_with_spin_orbit_per_eV_per_atom": 0.28, "dimensions_of_bonding": 3, "is_polar": false, "nearest_neighbours_Å": {"Ca–Au": 3.22, "Ca–Sb": 3.22}, "neighbours": {"Ca": "4 Au at 3.22 Å, 4 Sb at 3.22 Å and 6 Ca (4 at 3.70 and 2 at 3.75 Å)", "Au": "8 Ca at 3.22 Å", "Sb": "8 Ca at 3.22 Å"}, "shortest_distances_of_other_pairs_Å": {"Au–Sb": 3.7, "Au–Au": 3.75, "Sb–Sb": 3.75}, "lowest_mixture_of_other_formulas": [{"formula": "Ca5AuSb3", "space_group": "Cmc2_1", "share_of_atoms": 0.75, "formation_energy_eV_per_atom": -1.164, "structure_is_from": "our own calculations"}, {"formula": "CaAu2", "space_group": "Imma", "share_of_atoms": 0.25, "formation_energy_eV_per_atom": -0.723, "structure_is_from": "the Materials Project"}], "energy_above_that_mixture_meV_per_atom": 117}, "notes_on_the_results": {"notes": ["DFT reaches this structure both by itself and after a learned potential has taken the relaxation's first steps. No distortion of lower symmetry was looked for, except any that an order of spins or orbitals brings, so the crystal may be unstable against one.", "The crystal's relaxation began in space group P4mm with 4 atoms in the primitive cell, and ended within 0.03 Å of the higher symmetry of space group P4/mmm.", "Another structure of this formula, one from our own calculations in space group P2_1/m, lies 116 meV per atom below the crystal. That structure has a formation energy of −1.053 eV per atom and 27.0 Å³ per atom, and is listed with 8 atoms in its primitive cell. On its own mesh of k-points, that structure's gap is 0.8 eV in r²SCAN+rVV10 (a full calculation, which looks between those k-points, may find it up to 1 eV narrower, or closed).", "No moments survive from a start with parallel spins."], "on_the_method": {"known_error": "On compounds with a large volume per atom in our tests, it missed measured formation enthalpies by 0.06 eV per atom and volumes by 1.7% on average. Its competing phases and elements may have used any of our builds. Put on one zero, their energies agreed within 0.13 meV per atom in nine of ten, but about one magnetic run in fifty ended in another state."}}, "run_times": {"relaxation_and_ground_state": ["The learned potential PET-MAD, first guess at the structure, which DFT may not use (4 atoms): 16 s on 4 vCPUs (Intel Xeon).", "Our DFT code, r²SCAN+rVV10 single point, 4 runs (4 atoms): from 6 s (72 k-points, spin-polarised) to 9 s (90 k-points, spin-polarised) on 4 vCPUs (Intel Xeon), summing to 29 s.", "Our DFT code, r²SCAN+rVV10 relaxation, 5 runs (4 atoms): from 6 s (175 k-points, 4 steps) to 29 s (350 k-points, 7 steps) on 4 vCPUs (Intel Xeon), summing to 90 s.", "Our DFT code, r²SCAN+rVV10 relaxation (4 atoms, 1,944 k-points, 4 steps): 20 s on 16 vCPUs (Intel Xeon).", "Our DFT code, r²SCAN+rVV10 single point with band energies (4 atoms, 432 k-points, bands at 213 k-points): 19 s on 4 vCPUs (Intel Xeon).", "Our DFT code, r²SCAN+rVV10 single point with density of states (4 atoms, 1,458 k-points): 16 s on 4 vCPUs (Intel Xeon).", "Our DFT code, r²SCAN+rVV10+SOC single point with density of states (4 atoms, 1,458 k-points): 34 s on 16 vCPUs (Intel Xeon).", "Together these used 26 vCPU-minutes."]}}